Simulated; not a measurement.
{"formula": "RbH2PO2", "space_group": "Pnma", "property": "point defect", "of": {"defect": "H vacancy", "site_is_one_of": [["H", "4c", -0.0177, 0.25, 0.5547], ["H", "4c", 0.2613, 0.25, 0.5509]]}, "method": {"name": "DD-RSH-CAM supercell at one k-point, with the atoms held where r²SCAN left them after a search in PBEsol, and corrected for its size", "program": "VASP 6.6.1, with our DFT code for the band gap and the permittivities, and pydefect 0.10.1 for the correction", "known_error": "Seven anion vacancies' levels were 0.2 eV from measured ones on average."}, "notes": ["Charges from +1 to −1 were calculated, in a supercell of 48 atoms whose images lie 9.9 Å apart. There, at one mean-value k-point, away from Γ, VASP relaxed six defect structures with PBEsol, and then, with r²SCAN, the best at each charge that the defect held. A relaxation stops, often at its first step in the second functional, once it is predicted to gain under 4 meV more in the first or 8 meV in the second, and that gain is counted. One that runs out of steps may have up to 50 meV left. The size correction (after Kumagai and Oba) uses a static permittivity of 4.4 to 4.8 by axis.", "In our tests on nine oxides of Zn, Cd or main-group metals, DD-RSH-CAM's gap was always wider than the measured one, by 0.7 eV on average. So this gap may be too wide, and levels may lie nearer one edge or both than is given.", "The remaining notes are on the crystal's structure and ground state.", "The gap in r²SCAN is typically 20 to 30% too narrow, by our tests."], "caution": "Some of these results are doubtful; see the notes after them.", "structure": {"cell": {"a": 7.887, "b": 6.444, "c": 7.528}, "sites": [["Rb", "4c", 0.1293, 0.25, 0.1394], ["H", "4c", -0.0177, 0.25, 0.5547], ["H", "4c", 0.2613, 0.25, 0.5509], ["P", "4c", 0.1232, 0.25, 0.6725], ["O", "8d", 0.1251, 0.0492, 0.7746]], "relaxed_in": "r²SCAN", "starting_structure": "a measured one from the Crystallography Open Database"}, "values": {"host_band_gap_eV": 9.76, "stable_charges": [1, 0, -1], "transition_levels": [{"charges": "+1/0", "above_valence_band_eV": 4.18, "below_conduction_band_eV": 5.58}, {"charges": "0/-1", "above_valence_band_eV": 6.42, "below_conduction_band_eV": 3.34}]}, "ground_state": {"method": "r²SCAN", "program": "our DFT code", "energy_above_hull_meV_per_atom": 37, "magnetic_order": "none"}, "notes_on_the_results": {"notes": ["From another starting structure this defect rearranged the whole cell, so a lower form exists, its energies are upper limits, and its levels may be wrong.", "VASP then ran DD-RSH-CAM on three of the defect's structures and on the perfect cell, with the atoms held. Those are the states that were stable in r²SCAN or might become so, and the hybrid hasn't tested any other charge. The valence-band top is the perfect cell's highest level, moved by r²SCAN's step from its k-point to the true top, and the gap of 9.8 eV is DD-RSH-CAM's by our DFT code. DD-RSH-CAM's share of exact exchange falls from 100% at short range to 44% at long range, which is the inverse of the crystal's electronic permittivity, and is half way between at 0.4 Å.", "As the Fermi level rises through the gap, the defect's charge goes from +1 to 0, then −1. (+1/0) lies 4.18 eV above the valence-band top and 5.58 eV below the conduction-band bottom. (0/−1) lies 6.42 eV above the valence-band top and 3.34 eV below the conduction-band bottom.", "Counting from the valence-band top, the study from r²SCAN's energies, in HSE06's gap of 6.8 eV, has (+1/0) at 2.25 eV; (0/−1) at 4.35 eV. That puts (+1/0) 4.53 eV and (0/−1) 2.44 eV below HSE06's conduction-band bottom.", "At a charge of +1, its nearest P (at first 1.42 Å away) moves about 0.4 Å outwards. At a charge of 0, with one unpaired electron and 88% of the atoms' spin on one P and two O, its nearest P (at first 1.42 Å away) moves about 0.05 Å inwards. At a charge of −1, its nearest P (at first 1.42 Å away) moves about 0.2 Å inwards.", "At a charge of +1, DD-RSH-CAM leaves a force of 1.1 eV/Å, net of any in the perfect cell, on an atom, so that state might gain up to some tenths of an eV by relaxing.", "It didn't settle on every site, so a lower one may have been missed."]}, "run_times": {"this_property": ["Our DFT code, r²SCAN DFPT permittivity and Born charges with their ground state (24 atoms, 36 k-points, further k-points of its own for the field's response): 16 s on 16 vCPUs (AMD EPYC).", "Our DFT code, RPA@r²SCAN dielectric matrix at one q-point with its ground state (24 atoms, 2 k-points, 1,596 empty bands, 150 eV screening cutoff): 75 s on 16 vCPUs (Intel Xeon).", "Our DFT code, DD-RSH-CAM single point (24 atoms, 3×3×3 k-mesh): 80 s on 16 vCPUs (Intel Xeon).", "Our DFT code, DD-RSH-CAM's screened stand-in single point with band energies (24 atoms, 3×3×3 k-mesh, bands at 5 k-points): 1.8 min on 16 vCPUs (Intel Xeon).", "Our DFT code, r²SCAN single point (24 atoms, 36 k-points): 13 s on 4 vCPUs (Intel Xeon).", "Our DFT code, HSE06 single point with band energies (24 atoms, 3×3×3 k-mesh, bands at 5 k-points): 2.6 min on 16 vCPUs (Intel Xeon).", "Our DFT code, r²SCAN single point with band energies (24 atoms, 54 k-points, bands at 4 k-points): 18 s on 4 vCPUs (Intel Xeon).", "Our DFT code, r²SCAN DFPT Γ-point phonons, permittivity and Born charges with their ground state (24 atoms, 36 k-points, further k-points of its own for the field's response): 31 s on 16 vCPUs (AMD EPYC).", "pydefect, finite-size charge corrections, 7 runs: 2 to 3 s each on 4 vCPUs, summing to 17 s.", "Its runs, timed or not, include those on the perfect crystal, and the semilocal search for the defect's structures."]}}